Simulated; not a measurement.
{"formula": "LaHfPd2", "space_group": "P4/mmm", "property": "Bader charges", "method": {"name": "r²SCAN, with Bader's analysis of the density", "program": "our DFT code", "known_error": "In our tests on over 100 crystals, our DFT code's and VASP's mean charges of an element differed by 0.01 e in the median, and by about 0.3 e at most, in perchlorates, where our DFT code's match a calculation with all the electrons."}, "notes": ["A Bader charge is not an oxidation state: in a salt it's usually smaller, and in an alloy it also counts how the atoms share the space.", "Our own script averages the atoms' charges, and gives any maximum of the density on a bond between two like atoms of a non-metal or metalloid to those atoms.", "Electrons between the atoms, as in an electride, count as an atom's unless the density has a maximum there.", "The values leave out spin–orbit coupling."], "values": {"mean_charges_e": {"La": 1.19, "Hf": 1.71, "Pd": -1.45}, "mean_basin_volumes_Å3": {"La": 23.0, "Hf": 13.7, "Pd": 24.0}}, "structure": {"cell": {"a": 3.35, "c": 7.548}, "sites": [["La", "1a", 0, 0, 0], ["Hf", "1b", 0, 0, 0.5], ["Pd", "2h", 0.5, 0.5, 0.3043]], "relaxed_in": "r²SCAN", "starting_structure": "a calculated one from the Alexandria database"}, "ground_state": {"method": "r²SCAN", "program": "our DFT code", "energy_above_hull_meV_per_atom": 65, "magnetic_order": "none"}, "run_times": {"this_property": ["Our DFT code, r²SCAN single point with Bader charges (4 atoms, 2,352 k-points): 24 s on 4 vCPUs (AMD EPYC)."]}}